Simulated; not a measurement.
{"formula": "CoTiI6", "space_group": "C2/m", "property": "refractive index and optical absorption", "method": {"name": "r²SCAN+U+rVV10 by independent particles, moved to HSE06's gap, without excitons, local fields, phonons or spin–orbit coupling", "program": "dft", "known_error": "We have no test on magnets, and in our tests on 54 other crystals with direct gaps over 1.2 eV, it missed the refractive index measured below the gap by 3% on average."}, "notes": ["In a magnet one shift for all transitions is crude, and those within an ion's own shell, which colour many such crystals, are missing. Local fields would lower the index and the absorption most for light polarised perpendicular to its chains. If p, d or f levels of I form a band edge, spin–orbit coupling mixes them, which can brighten a weak or forbidden transition, though not one that parity forbids.", "Spin–orbit coupling, which is left out, narrows the band gap by an estimated 0.17 eV, and may move the onsets by as much.", "The onsets share the error of HSE06's gap. In our tests on 44 magnetic insulators of 3d metals, HSE06 missed the measured gap, mostly an edge of absorption, by 0.7 eV on average, and was usually too wide.", "The remaining notes are on the crystal's structure and ground state.", "In our tests on five chlorides and bromides, the gap in r²SCAN with a U was up to 1.5 eV too narrow.", "With spin–orbit coupling a gap in r²SCAN+U+rVV10 is usually too narrow, so it needn't be nearer the real one than the gap without.", "r²SCAN+U+rVV10 can choose the wrong magnetic order, or give one to a crystal that really has none."], "caution": "The crystal's structure or ground state is in some doubt; see the notes after the results.", "values": {"refractive_index_at_long_wavelengths": 2.59, "electronic_permittivity": 6.7, "refractive_index_at_589_nm": 3.62, "refractive_index_at_589_nm_by_polarisation": {"along b": 3.21, "at 6° from a": 3.25, "nearly perpendicular to the ab plane": 4.32}, "birefringence_at_long_wavelengths": 0.21, "birefringence_at_589_nm": 1.111, "abbe_number": null, "onset_of_direct_absorption_at_1_per_μm_eV": 1.82, "onset_above_band_gap_eV": 0.19, "onset_of_direct_absorption_at_10_per_μm_eV": 1.99, "direct_absorption_at_589_nm_per_μm": 24, "efficiency_of_an_ideal_solar_cell_0.5_μm_thick_by_direct_absorption_percent": 23.7}, "structure": {"cell": {"a": 7.05, "b": 12.239, "c": 6.599, "beta": 89.56}, "sites": [["Co", "2a", 0, 0, 0], ["Ti", "2c", 0, 0, 0.5], ["I", "4i", 0.3174, 0, 0.2553], ["I", "8j", 0.1555, 0.1581, 0.7464]], "relaxed_in": "r²SCAN+U+rVV10 (U = 2.3 eV on Co and 1.4 eV on Ti)", "starting_structure": "a calculated one from the Alexandria database"}, "ground_state": {"method": "r²SCAN+U+rVV10", "program": "dft", "energy_above_hull_meV_per_atom": 25, "magnetic_order": "antiferromagnetic"}, "notes_on_the_results": {"notes": ["Every transition is moved up by 0.55 eV, which makes the least direct gap 1.64 eV, as in HSE06. That is also its band gap, to within 0.02 eV.", "The transition across r²SCAN+U+rVV10's least direct gap is forbidden or nearly so: its Kane energy 2|p|²/m is under 0.01 eV. The first transition at that point whose mean Kane energy is 1 eV or more lies 0.66 eV higher.", "The polarisations' onsets lie close together: their spread, from where one reaches 1 per μm to where all do, is 0.02 eV.", "Up to 9 eV, the mean ε₂, smoothed by 0.1 eV, has peaks of 8.2 at 2.2 eV, 5.3 at 3.3 eV, 4.3 at 5.0 eV and 7.0 at 8.1 eV.", "Light of 589 nm lies above the direct gap, so the index there is the real part of a complex one, which we haven't tested and which can change fast with the wavelength. The mean index doesn't rise from 656 nm to 486, where it is 3.46 and 2.50, so it has no Abbe number.", "Sunlight (AM1.5G) offers 24.7 mA/cm² above the band gap of 1.63 eV, of which a film 500 nm thick on a mirror, with no reflection at its front, absorbs 19.5. With only the radiative loss of a perfect absorber with that gap, a film's efficiency would be 23.7%.", "The remaining notes are on the crystal's structure and ground state.", "The crystal's structure is within 0.1 Å of space group P-31m.", "The ground state's band edges weren't searched for again with spin–orbit coupling, so its gap with that may be too wide."]}, "run_times": {"this_property": ["HSE06 single point with band energies (16 atoms, 18 k-points, bands at 4 k-points, spin-polarised): 2.3 min on 32 vCPUs (Intel Xeon).", "r²SCAN+U+rVV10 single point with independent-particle optics (16 atoms, 80 k-points, 40-point k-mesh for the optics, 248 bands, k·p interpolation between the k-points, spin-polarised): 4.3 min on 16 vCPUs (Intel Xeon).", "r²SCAN+U+rVV10 single point with independent-particle optics (16 atoms, 80 k-points, 1 k-point for the optics, 48 empty bands, spin-polarised): 2.0 min on 16 vCPUs (Intel Xeon).", "Together these used 2.9 vCPU-hours."]}}